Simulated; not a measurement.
{"formula": "Y4AuTe2Se", "space_group": "P2/m", "property": "electric field gradients and quadrupole couplings", "method": {"name": "r²SCAN+rVV10", "program": "dft", "known_error": "These runs use's own PAW data, which differ from the ground state's."}, "notes": ["The gradients are for atoms at rest. Vzz is the tensor's principal value of largest size. A coupling is the size of eQVzz/h, for the isotope's tabulated quadrupole moment Q (Stone, IAEA, INDC(NDS)-0833, 2021). A site's number counts its element's sites in the structure's order.", "Spin–orbit coupling is left out, which can move the gradients at and beside Au and Te. In our tests it moved some heavy elements' by next to nothing, and Bi's in Bi₂Se₃ by over half."], "caution": "Some of these results are doubtful; see the notes after them.", "structure": {"cell": {"a": 7.434, "b": 4.125, "c": 7.438, "beta": 108.35}, "sites": [["Y", "2m", 0.2532, 0, 0.7747], ["Y", "2n", 0.2342, 0.5, 0.2232], ["Au", "1a", 0, 0, 0], ["Te", "1f", 0, 0.5, 0.5], ["Te", "1g", 0.5, 0, 0.5], ["Se", "1e", 0.5, 0.5, 0]], "relaxed_in": "r²SCAN+rVV10", "starting_structure": "a calculated one from the Alexandria database"}, "values": {"sites": {"Y1": {"Vzz_1e21_V_per_m2": -4.37, "asymmetry": 0.35}, "Y2": {"Vzz_1e21_V_per_m2": 2.78, "asymmetry": 0.27}, "Au": {"Vzz_1e21_V_per_m2": 26.7, "asymmetry": 0.93, "Vzz_axis": "along b", "isotope": "197Au", "quadrupole_coupling_size_MHz": 353, "highest_NQR_line_MHz": 200}, "Te1": {"Vzz_1e21_V_per_m2": 4.98, "asymmetry": 0.21}, "Te2": {"Vzz_1e21_V_per_m2": 5.5, "asymmetry": 0.03}, "Se": {"Vzz_1e21_V_per_m2": -2.13, "asymmetry": 0.65}}}, "ground_state": {"method": "r²SCAN+rVV10", "program": "dft", "energy_above_hull_meV_per_atom": 23, "magnetic_order": "none"}, "notes_on_the_results": {"notes": ["By Löwdin's projections in the DFT code, Au's d orbitals hold 9.51 electrons, and dxy + dx²−y² − (dxz + dyz)/2 − dz² is 0.00, with z along the axis of Vzz. These counts move charge from anions to cations, so they compare only between sites with like neighbours, and to about 0.03 electron. A positive imbalance makes Vzz more positive, but uneven p orbitals, which aren't counted, often outweigh it.", "The gradient at Au is less sure than the known error says. Those of linear gold(I) were 11 to 38% too small, and those of square-planar gold(III) up to 1.9 mm/s off, most of all where the measured one is near zero.", "At Y1, Y2, Te1, Te2 and Se, a coarser mesh of k-points may change the gradient by up to a quarter, or by 0.04 × 10²¹ V/m² where it is small.", "Where the asymmetry is near 1, Vzz's sign and axis say little."]}, "run_times": {"this_property": ["r²SCAN+rVV10 single point with electric field gradients (8 atoms, 1,760 k-points): 56 s on 16 vCPUs (Intel Xeon).", "r²SCAN+rVV10 single point with electric field gradients on a coarser k-mesh as a check (8 atoms, 864 k-points): 49 s on 4 vCPUs (Intel Xeon).", "r²SCAN+rVV10 single point (8 atoms, 384 k-points): 18 s on 16 vCPUs (AMD EPYC).", "Together these used 23 vCPU-minutes."]}}